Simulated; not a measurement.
{"material": "amorphous Sc₀.₉Lu₀.₁O₁.₅ on monolayer WS₂", "family": "amorphous insulators on monolayer channels", "design": {"channel": "WS2", "host": "Sc", "guest": "Lu", "share": 0.1, "nitrogen": 0}, "what": "one periodic stack of amorphous Sc₀.₉Lu₀.₁O₁.₅ and monolayer WS₂, with two interfaces", "formula": "Lu5Sc43W12H8O76S24", "method": "A stack is periodic, with one perfect trigonal prismatic sheet of 12 formula units between the two faces of a film of the insulator. The film was melted and quenched alone by the learned potential PET-MAD, with every mass set to 25 u, and four hydrogens on each face, which extra anions balance (two H₂O in an oxide). Restraints kept it within 21 Å, the anions apart, and each hydrogen on an anion near its face. That potential, with D3's dispersion, laid the sheet on the film and set the stack's height. Then r²SCAN+rVV10 relaxed its atoms for up to about eight steps at Γ, and r²SCAN at one other k-point lined up the sheet and the film's middle by the potentials at their atoms. The insulator's edges are medians over 6 cells of the glass alone, which PET-MAD quenched and r²SCAN relaxed. They are from PBE0 with 1/ε∞ of exact exchange, in one snapshot of PET-MAD's zero-point and 300 K vibrations. The sheet is cut from the 2H crystal, as r²SCAN+rVV10 relaxes that. Its edges are the free sheet's in HSE06, each moved as spin–orbit coupling moves r²SCAN's. The code is our DFT code, but for the crystal, the spin–orbit shifts and the glass's ε∞, which are VASP's.", "check_against_measurements": {"summary": "This method failed its check, against 20 barriers for holes by photoemission on MoS₂ and WS₂ of one or more layers. A change of insulator was 1.31 eV off (root mean square), where 0.5 was allowed and predicting no change gives 1.28. The values were 1.0 eV off, and the worst, one each of TiO₂ and ZnO, 2.5 eV. Three changes of channel on silica were 0.95 eV off, against 0.57. Six conduction edges by internal photoemission were from 0.4 eV too low to 1.4 eV too high. These figures are from before hydrogen was tethered to the anions in the melt. The channel's gap, which the barrier for electrons subtracts, is unchecked, as are the density, the permittivity and the bonds.", "properties": {}}, "caveats": ["The barriers rest on the dipoles of the film's faces, which the potential and the assumed amount of hydrogen set, and the standard errors leave that out. The potential feels no long-range field, and nothing keeps a film unpolarised. So a stack's barriers are for the film's middle, between faces whose own can differ by 2 eV. An insulator that is grown on a sheet may meet it quite differently, and its screening of the sheet's gap isn't included.", "A stack has a gap if r²SCAN gives it over 0.3 eV at its one k-point. The others are averaged in, and the mean is unsound if they are the majority.", "By our own rule, a cell is partly crystallised if its cations' strongest Bragg peak is over half a perfect crystal's. Glassy ones have 0.15 to 0.4 of it, and some lie between.", "The hybrid's gaps of these glasses can miss those of real films by about 2 eV either way. Silica's is 9.9 eV against a measured 8.9 (Afanas'ev and Stesmans, 2000).", "The quick quench leaves defects in some films, such as molecules of water, or silicon with under four anions."], "this_stack": {"electron_barrier_ev": 3.117, "hole_barrier_ev": 0.682, "r2scan_gap_at_one_k_point_ev": 1.892}, "mean_of_all_stacks": {"electron_barrier_ev": 2.48, "hole_barrier_ev": 1.322, "percent_with_a_gap": 93.75}, "partly_crystallised": false, "strongest_bragg_peak_of_the_cations": 0.208, "closest_pair_across_without_hydrogen": {"atoms": "S–O", "angstrom": 2.96}, "hydrogens_on_no_anion": 0, "oxygens_with_two_or_more_hydrogens": 0, "quench_ps": 14.7, "structure_from_learned_potential": {"lattice_angstrom": [[10.97, 0.0, 0.0], [-5.485, 9.5, 0.0], [0.0, 0.0, 24.379]], "sites_fractional": [["W", 0.1792, 0.6705, 0.0588], ["S", 0.8457, 0.3367, 0.9944], ["S", 0.8466, 0.3369, 0.1227], ["W", 0.3454, 0.0026, 0.0584], ["S", 0.0132, 0.6693, 0.9944], ["S", 0.0131, 0.6705, 0.1228], ["W", 0.1795, 0.17, 0.0575], ["S", 0.8463, 0.8361, 0.9949], ["S", 0.846, 0.8367, 0.1222], ["W", 0.3471, 0.5027, 0.0584], ["S", 0.0117, 0.1695, 0.9939], ["S", 0.0123, 0.1693, 0.1213], ["W", 0.5123, 0.8364, 0.0581], ["S", 0.1815, 0.5043, 0.9959], ["S", 0.1784, 0.502, 0.1218], ["W", 0.5127, 0.3366, 0.0584], ["S", 0.1795, 0.0027, 0.9939], ["S", 0.1787, 0.0045, 0.1214], ["W", 0.6793, 0.6691, 0.0582], ["S", 0.3467, 0.3369, 0.9938], ["S", 0.3454, 0.3358, 0.1222], ["W", 0.845, 0.0026, 0.0583], ["S", 0.5128, 0.6699, 0.9939], ["S", 0.5131, 0.6702, 0.1219], ["W", 0.6797, 0.1701, 0.0589], ["S", 0.3453, 0.836, 0.9942], ["S", 0.3465, 0.8369, 0.1221], ["W", 0.8462, 0.5032, 0.0585], ["S", 0.5126, 0.1691, 0.9951], ["S", 0.5115, 0.1694, 0.1226], ["W", 0.0129, 0.836, 0.0583], ["S", 0.6792, 0.5025, 0.9942], ["S", 0.679, 0.5028, 0.1225], ["W", 0.0115, 0.3358, 0.0582], ["S", 0.6789, 0.0034, 0.9945], ["S", 0.6786, 0.0025, 0.1226], ["O", 0.4563, 0.1018, 0.7525], ["Lu", 0.8455, 0.3201, 0.3593], ["Sc", 0.362, 0.7752, 0.4877], ["Sc", 0.359, 0.1929, 0.4612], ["O", 0.6792, 0.7749, 0.5915], ["Sc", 0.0009, 0.1573, 0.2987], ["O", 0.0833, 0.5402, 0.7828], ["O", 0.1685, 0.1648, 0.433], ["O", 0.4042, 0.1726, 0.3782], ["O", 0.2518, 0.6708, 0.6254], ["Sc", 0.219, 0.4823, 0.2864], ["O", 0.4581, 0.2146, 0.8688], ["O", 0.4113, 0.8878, 0.5633], ["Sc", 0.1755, 0.5792, 0.7065], ["O", 0.722, 0.2562, 0.5818], ["Sc", 0.3979, 0.2478, 0.5836], ["O", 0.1583, 0.9847, 0.6904], ["O", 0.7417, 0.3689, 0.8078], ["Sc", 0.9854, 0.1947, 0.706], ["O", 0.2713, 0.9419, 0.2298], ["O", 0.0168, 0.14, 0.6205], ["O", 0.148, 0.6921, 0.5082], ["Sc", 0.2298, 0.3664, 0.4034], ["O", 0.4638, 0.6847, 0.5204], ["Sc", 0.4441, 0.0066, 0.3885], ["O", 0.4098, 0.5569, 0.629], ["Sc", 0.0199, 0.4378, 0.4723], ["O", 0.9603, 0.9015, 0.5392], ["O", 0.1344, 0.3039, 0.2388], ["Sc", 0.534, 0.4161, 0.3579], ["O", 0.8897, 0.79, 0.6609], ["Sc", 0.8759, 0.1944, 0.5823], ["Sc", 0.0446, 0.771, 0.713], ["O", 0.0096, 0.4184, 0.5956], ["O", 0.8901, 0.9845, 0.4526], ["O", 0.1481, 0.0895, 0.3133], ["Lu", 0.4593, 0.8468, 0.7555], ["O", 0.7343, 0.0341, 0.5329], ["O", 0.9997, 0.5851, 0.6798], ["O", 0.3701, 0.3184, 0.7606], ["O", 0.74, 0.8676, 0.8769], ["Sc", 0.1523, 0.7116, 0.3804], ["O", 0.7098, 0.6314, 0.4855], ["O", 0.3678, 0.5055, 0.8634], ["O", 0.241, 0.9032, 0.341], ["O", 0.6795, 0.3495, 0.6982], ["Sc", 0.393, 0.4725, 0.7034], ["O", 0.7064, 0.4082, 0.3766], ["O", 0.3609, 0.4812, 0.3387], ["Lu", 0.1984, 0.3819, 0.6001], ["O", 0.568, 0.4554, 0.5739], ["O", 0.9845, 0.5296, 0.3973], ["Sc", 0.8419, 0.4021, 0.6496], ["O", 0.6626, 0.0973, 0.3749], ["Sc", 0.3381, 0.1575, 0.7074], ["O", 0.6562, 0.634, 0.3644], ["O", 0.5162, 0.9114, 0.6677], ["Sc", 0.0571, 0.1121, 0.5035], ["O", 0.5148, 0.81, 0.3021], ["O", 0.3542, 0.6108, 0.7494], ["O", 0.6242, 0.5859, 0.7016], ["O", 0.6059, 0.542, 0.8201], ["O", 0.8325, 0.972, 0.3285], ["Sc", 0.6097, 0.1311, 0.6916], ["O", 0.2489, 0.7989, 0.7199], ["Sc", 0.0346, 0.9595, 0.6216], ["O", 0.1875, 0.6393, 0.3119], ["Sc", 0.8049, 0.8344, 0.3862], ["Sc", 0.3383, 0.0992, 0.2908], ["Sc", 0.7103, 0.5, 0.7593], ["O", 0.0789, 0.3306, 0.3447], ["O", 0.4384, 0.1121, 0.6382], ["O", 0.9573, 0.2376, 0.785], ["Sc", 0.4803, 0.7499, 0.6031], ["Sc", 0.3198, 0.8902, 0.6412], ["Sc", 0.6702, 0.0193, 0.303], ["O", 0.8842, 0.2576, 0.4358], ["O", 0.7518, 0.1656, 0.8677], ["O", 0.903, 0.999, 0.7384], ["Lu", 0.7988, 0.0276, 0.8095], ["O", 0.5251, 0.0, 0.4658], ["Sc", 0.7109, 0.412, 0.5391], ["Sc", 0.9289, 0.3779, 0.8218], ["O", 0.8647, 0.4854, 0.4884], ["Sc", 0.2519, 0.582, 0.8314], ["O", 0.3125, 0.3433, 0.5346], ["Sc", 0.7017, 0.6205, 0.6231], ["O", 0.8372, 0.549, 0.5974], ["O", 0.16, 0.3877, 0.6895], ["O", 0.2534, 0.9646, 0.4489], ["O", 0.2226, 0.5103, 0.4463], ["O", 0.4359, 0.4044, 0.4336], ["O", 0.8253, 0.2052, 0.6699], ["Sc", 0.7496, 0.826, 0.5122], ["Sc", 0.3396, 0.8181, 0.2742], ["Sc", 0.4871, 0.5159, 0.5076], ["O", 0.1303, 0.8344, 0.6004], ["O", 0.3561, 0.7838, 0.4042], ["Sc", 0.5904, 0.1744, 0.818], ["Sc", 0.5605, 0.6977, 0.8452], ["Sc", 0.0686, 0.6245, 0.5885], ["O", 0.6412, 0.8304, 0.4298], ["O", 0.3161, 0.6427, 0.2265], ["O", 0.323, 0.2881, 0.6509], ["Sc", 0.7369, 0.0509, 0.4453], ["O", 0.4734, 0.3152, 0.2799], ["O", 0.0334, 0.2727, 0.524], ["Lu", 0.4842, 0.6923, 0.3719], ["Sc", 0.4266, 0.3748, 0.8367], ["Sc", 0.8261, 0.5753, 0.424], ["O", 0.2256, 0.0836, 0.541], ["O", 0.0734, 0.4625, 0.8827], ["O", 0.5162, 0.2305, 0.5152], ["O", 0.6506, 0.0616, 0.7682], ["O", 0.4824, 0.0291, 0.2957], ["Sc", 0.1336, 0.8781, 0.5177], ["O", 0.9717, 0.7878, 0.3985], ["Sc", 0.5637, 0.0769, 0.5414], ["Sc", 0.1403, 0.9899, 0.3834], ["O", 0.8781, 0.6979, 0.7635], ["O", 0.4156, 0.7725, 0.8409], ["Sc", 0.7805, 0.7935, 0.729], ["O", 0.8393, 0.201, 0.2843], ["O", 0.6389, 0.812, 0.7769], ["H", 0.1781, 0.901, 0.2146], ["H", 0.486, 0.3653, 0.2462], ["H", 0.3938, 0.654, 0.2044], ["H", 0.1121, 0.2977, 0.2004], ["H", 0.7839, 0.8728, 0.9118], ["H", 0.7474, 0.1515, 0.9068], ["H", 0.4591, 0.198, 0.9077], ["H", 0.0784, 0.4233, 0.9172]]}, "structure_after_r2scan": {"lattice_angstrom": [[10.97, 0.0, 0.0], [-5.485, 9.5, 0.0], [0.0, 0.0, 24.379]], "sites_fractional": [["W", 0.2033, 0.6655, 0.0566], ["S", 0.8684, 0.3319, 0.9923], ["S", 0.8706, 0.3324, 0.121], ["W", 0.3697, 0.9985, 0.0563], ["S", 0.0367, 0.6645, 0.9918], ["S", 0.0368, 0.6661, 0.1209], ["W", 0.2029, 0.1655, 0.055], ["S", 0.8695, 0.8307, 0.9918], ["S", 0.8701, 0.832, 0.1202], ["W", 0.37, 0.4983, 0.0565], ["S", 0.0352, 0.1649, 0.9907], ["S", 0.0355, 0.1635, 0.1191], ["W", 0.5356, 0.8318, 0.0564], ["S", 0.2056, 0.5, 0.9927], ["S", 0.2019, 0.4973, 0.1203], ["W", 0.5364, 0.3318, 0.0564], ["S", 0.2038, 0.9984, 0.9911], ["S", 0.2025, 0.0, 0.1195], ["W", 0.7029, 0.6647, 0.0562], ["S", 0.3709, 0.3331, 0.9914], ["S", 0.3686, 0.3306, 0.1205], ["W", 0.8686, 0.9978, 0.0556], ["S", 0.5361, 0.6652, 0.9918], ["S", 0.5366, 0.6652, 0.1207], ["W", 0.7029, 0.1653, 0.0572], ["S", 0.3694, 0.8317, 0.9918], ["S", 0.3696, 0.8327, 0.1208], ["W", 0.8698, 0.4988, 0.0565], ["S", 0.5372, 0.1651, 0.9924], ["S", 0.5354, 0.1648, 0.1213], ["W", 0.0368, 0.8319, 0.0557], ["S", 0.7031, 0.4981, 0.9918], ["S", 0.7028, 0.4984, 0.1208], ["W", 0.0361, 0.3318, 0.0557], ["S", 0.7015, 0.9989, 0.9923], ["S", 0.703, 0.9979, 0.121], ["O", 0.4472, 0.0957, 0.7528], ["Lu", 0.8403, 0.3187, 0.3582], ["Sc", 0.3611, 0.7893, 0.4903], ["Sc", 0.352, 0.193, 0.4624], ["O", 0.668, 0.7759, 0.5919], ["Sc", 0.9963, 0.1516, 0.2978], ["O", 0.0739, 0.5467, 0.7838], ["O", 0.1611, 0.1626, 0.4328], ["O", 0.3959, 0.1698, 0.3779], ["O", 0.244, 0.6784, 0.6267], ["Sc", 0.2193, 0.4772, 0.2864], ["O", 0.4463, 0.2134, 0.8688], ["O", 0.407, 0.8958, 0.5649], ["Sc", 0.1679, 0.5843, 0.7066], ["O", 0.7189, 0.266, 0.5817], ["Sc", 0.3907, 0.2514, 0.5845], ["O", 0.1579, 0.9869, 0.6888], ["O", 0.7303, 0.3712, 0.8088], ["Sc", 0.9787, 0.199, 0.7065], ["O", 0.2652, 0.9323, 0.2306], ["O", 0.012, 0.1462, 0.621], ["O", 0.1443, 0.6961, 0.5073], ["Sc", 0.2218, 0.3631, 0.4026], ["O", 0.4444, 0.6807, 0.522], ["Sc", 0.4431, 0.008, 0.3901], ["O", 0.3984, 0.5597, 0.6305], ["Sc", 0.0128, 0.4392, 0.472], ["O", 0.9528, 0.9062, 0.5403], ["O", 0.131, 0.2997, 0.2365], ["Sc", 0.5257, 0.4111, 0.3585], ["O", 0.8845, 0.7953, 0.6615], ["Sc", 0.8709, 0.2017, 0.5829], ["Sc", 0.0352, 0.774, 0.7142], ["O", 0.0048, 0.4237, 0.5973], ["O", 0.8833, 0.9898, 0.4544], ["O", 0.1437, 0.083, 0.3125], ["Lu", 0.4495, 0.8547, 0.7563], ["O", 0.729, 0.0402, 0.5348], ["O", 0.9918, 0.5903, 0.68], ["O", 0.3766, 0.3266, 0.7611], ["O", 0.7335, 0.8689, 0.8774], ["Sc", 0.1566, 0.7006, 0.3836], ["O", 0.7008, 0.6279, 0.4897], ["O", 0.3584, 0.5076, 0.8635], ["O", 0.2352, 0.8934, 0.3429], ["O", 0.6712, 0.3525, 0.6988], ["Sc", 0.3849, 0.4765, 0.7044], ["O", 0.6973, 0.4019, 0.3763], ["O", 0.3602, 0.476, 0.338], ["Lu", 0.1906, 0.3838, 0.6013], ["O", 0.5582, 0.4576, 0.5766], ["O", 0.9733, 0.5304, 0.3946], ["Sc", 0.834, 0.4074, 0.6495], ["O", 0.6602, 0.0961, 0.3756], ["Sc", 0.3359, 0.1623, 0.7076], ["O", 0.6561, 0.6312, 0.3698], ["O", 0.5069, 0.9144, 0.6689], ["Sc", 0.0515, 0.1173, 0.504], ["O", 0.5127, 0.8038, 0.3053], ["O", 0.346, 0.6155, 0.7512], ["O", 0.6165, 0.5909, 0.7022], ["O", 0.5992, 0.5466, 0.8227], ["O", 0.8293, 0.9703, 0.329], ["Sc", 0.605, 0.1341, 0.6919], ["O", 0.2401, 0.8013, 0.7212], ["Sc", 0.0301, 0.9641, 0.6216], ["O", 0.1933, 0.633, 0.3147], ["Sc", 0.8, 0.8374, 0.389], ["Sc", 0.3346, 0.0951, 0.292], ["Sc", 0.6984, 0.5027, 0.7595], ["O", 0.0761, 0.3267, 0.3424], ["O", 0.4349, 0.1186, 0.6384], ["O", 0.9512, 0.243, 0.786], ["Sc", 0.4694, 0.7531, 0.6047], ["Sc", 0.3097, 0.8959, 0.6422], ["Sc", 0.6664, 0.0147, 0.3046], ["O", 0.8819, 0.2603, 0.4345], ["O", 0.7446, 0.1685, 0.8679], ["O", 0.9002, 0.0038, 0.7398], ["Lu", 0.7939, 0.0316, 0.8099], ["O", 0.5235, 0.009, 0.4676], ["Sc", 0.7045, 0.4222, 0.5381], ["Sc", 0.9204, 0.3829, 0.8217], ["O", 0.8599, 0.489, 0.4876], ["Sc", 0.2437, 0.5862, 0.8308], ["O", 0.3037, 0.3449, 0.5351], ["Sc", 0.6952, 0.6244, 0.6238], ["O", 0.832, 0.5552, 0.597], ["O", 0.1528, 0.3915, 0.6915], ["O", 0.2536, 0.9669, 0.45], ["O", 0.2099, 0.5164, 0.437], ["O", 0.4275, 0.4051, 0.4342], ["O", 0.8189, 0.2104, 0.6702], ["Sc", 0.7452, 0.8282, 0.5138], ["Sc", 0.3381, 0.8142, 0.2774], ["Sc", 0.4791, 0.5185, 0.5092], ["O", 0.1236, 0.839, 0.5986], ["O", 0.3626, 0.7916, 0.4061], ["Sc", 0.5829, 0.1759, 0.8182], ["Sc", 0.5517, 0.701, 0.8438], ["Sc", 0.0614, 0.6291, 0.5882], ["O", 0.6356, 0.8296, 0.4333], ["O", 0.3209, 0.6429, 0.2258], ["O", 0.314, 0.2906, 0.6522], ["Sc", 0.7329, 0.055, 0.4476], ["O", 0.4664, 0.3102, 0.279], ["O", 0.0287, 0.2807, 0.5235], ["Lu", 0.4771, 0.6862, 0.3763], ["Sc", 0.4207, 0.3789, 0.838], ["Sc", 0.8176, 0.5758, 0.4218], ["O", 0.2187, 0.0858, 0.54], ["O", 0.0668, 0.4608, 0.8841], ["O", 0.5102, 0.2372, 0.5163], ["O", 0.6471, 0.0671, 0.7686], ["O", 0.4783, 0.0242, 0.2972], ["Sc", 0.123, 0.8792, 0.5161], ["O", 0.9641, 0.7944, 0.4044], ["Sc", 0.5601, 0.0859, 0.5433], ["Sc", 0.1371, 0.985, 0.384], ["O", 0.867, 0.7007, 0.7641], ["O", 0.4074, 0.7771, 0.842], ["Sc", 0.7722, 0.7982, 0.7287], ["O", 0.8344, 0.1959, 0.283], ["O", 0.6307, 0.8172, 0.7765], ["H", 0.1664, 0.888, 0.222], ["H", 0.4531, 0.3598, 0.2491], ["H", 0.4129, 0.6626, 0.2141], ["H", 0.0916, 0.3018, 0.2015], ["H", 0.7885, 0.8645, 0.9072], ["H", 0.7406, 0.1598, 0.9072], ["H", 0.3942, 0.1512, 0.8985], ["H", 0.0816, 0.4026, 0.9095]]}, "definitions": "The barrier for holes is the channel's valence edge less the insulator's, and that for electrons is the insulator's conduction edge less the channel's. By our own rule, the glass's valence edge passes over one filled level for every 20 anions, which in oxides usually puts it 0.2 to 0.7 eV under the highest, and with nitrogen can put it further. Its conduction edge passes over up to as many empty levels that are spread over fewer than ten atoms.", "run_times": ["r²SCAN and HSE06 on the channel in our DFT code, 2 runs (3 to 12 atoms): 22 to 28 s each on 16 vCPUs (AMD EPYC, Intel Xeon).", "melt, quench and vibrations of the glass with PET-MAD, 6 runs (105 atoms): 1,965 to 2,564 s each on 4 vCPUs (AMD EPYC).", "r²SCAN relaxation of the glass in our DFT code, 6 runs (105 atoms): 115 to 315 s each on 16 vCPUs (AMD EPYC).", "levels of the glass in our DFT code, once with HSE06 and twice with dielectric-dependent PBE0, 6 runs (105 atoms): 266 to 938 s each on 16 vCPUs (AMD EPYC, Intel Xeon).", "melt and quench of the film with PET-MAD, 16 runs (132 atoms): 1,989 to 4,510 s each on 4 vCPUs (AMD EPYC).", "relaxation of the sheet on the film with PET-MAD and D3, 16 runs (168 atoms): 335 to 875 s each on 4 vCPUs (AMD EPYC, Intel Xeon).", "r²SCAN+rVV10 relaxation of the stack in our DFT code, 16 runs (168 atoms): 76 to 1,269 s each on 16 vCPUs (AMD EPYC, Intel Xeon)."]}